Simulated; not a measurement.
{"formula": "MnRuPtAl", "space_group": "F-43m", "property": "magnetic ground state among collinear orders", "method": {"name": "r²SCAN", "program": "dft", "known_error": "On metals of V to Ni other than oxides and halides in our tests, it told rightly whether a magnet has a net moment or is an antiferromagnet in 82 of 96, made strong magnets' net moments 14% too large on average, and gave moments to 13 of 22 that have no magnetic order. Its competing phases and elements may have used any of our builds. Put on one zero, their energies agreed within 0.13 meV per atom in nine of ten, but about one magnetic run in fifty ended in another state."}, "notes": ["The moments are spins alone, and a site's is that within a sphere whose radius is about 0.4 of its atom's shortest bond.", "The values with spin–orbit coupling rest on a further run, with no atom moved and the spins started along c. All the others leave it out.", "Plain r²SCAN's moments in the antiferromagnetic metals that we tested were about right where the measured ones are large, but 1 to 2 μB too high where those are about 2 μB or less. Plain r²SCAN also gives moments, small or large, to many metals that have no magnetic order."], "caution": "Some of these results are doubtful; see the notes after them.", "structure": {"cell": {"a": 6.058}, "sites": [["Mn", "4a", 0, 0, 0], ["Ru", "4c", 0.25, 0.25, 0.25], ["Pt", "4d", 0.75, 0.75, 0.75], ["Al", "4b", 0.5, 0.5, 0.5]], "relaxed_in": "r²SCAN", "starting_structure": "a calculated one from the Alexandria database"}, "values": {"magnetic_order": "antiferromagnetic", "kind_of_order_is_decided_in_this_method": true, "net_moment_μB_per_formula_unit": 0.0, "site_moments_μB": {"Mn": [3.81, -3.81, 3.78, -3.78], "Ru": [0.44, -0.44, 0.2, -0.2], "Pt": [0.28, -0.28, 0.14, -0.14]}, "with_spin_orbit": {"sizes_of_spin_moments_μB": {"Mn": 3.79, "Ru": {"from": 0.22, "to": 0.43}, "Pt": {"from": 0.13, "to": 0.28}}}, "without_it_on_the_same_k_points": {"sizes_of_spin_moments_μB": {"Mn": 3.8, "Ru": {"from": 0.22, "to": 0.44}, "Pt": {"from": 0.14, "to": 0.28}}}, "list_of_orders": [{"order": "the ground state's order (spins opposed in 1/4 of the Mn–Mn pairs at 4.28 Å and half at 6.05 Å)", "energy_meV_per_magnetic_atom": -29}, {"order": "spins opposed in half of the Mn–Mn pairs at 4.28 Å and all at 6.05 Å", "energy_meV_per_magnetic_atom": -9.6}, {"order": "parallel spins", "energy_meV_per_magnetic_atom": 0}, {"order": "spins opposed in 2/3 of the Mn–Mn pairs at 4.28 Å and 1/3 at 6.05 Å", "energy_meV_per_magnetic_atom": 39}]}, "ground_state": {"method": "r²SCAN", "program": "dft", "energy_above_hull_meV_per_atom": 45}, "notes_on_the_results": {"notes": ["By their coarse meshes of k-points, the list's energies can be several meV off.", "Spins are opposed in 1/4 of the Mn–Mn pairs at 4.28 Å and in half at 6.06 Å. The spins form (111) layers 3.5 Å apart, two up and two down.", "This is the lowest state found from five collinear starts. The list's distances and energies, per Mn, are from rougher runs with fewer k-points, on the structure relaxed from parallel spins. With the two compared states relaxed and with the full k-points, this state lies 34 meV per Mn below parallel spins. The list leaves out further states, from +42 up.", "In its magnetic order, a distortion shifts atoms by up to 0.03 Å, which is averaged out in the structure that is given."]}}